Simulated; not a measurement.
{"series": "Capture at the levels of Cu_Hf in hafnon, HfSiO₄", "what_changes": "the charge", "about": "These values are gathered from the members' own records, and the series may have further members that aren't given here. A pair of members is compared in the methods that have both. The methods disagree on it if two put it in opposite orders, each by more than any stated margin, and it's otherwise too close to tell if one is within that margin. Signs are counted likewise. A percentage is null where the mean size is within the margin. Agreement between methods doesn't show that they're right.", "quantities": [{"quantity": "the level above the valence band, in eV", "methods_and_checks": ["DFT, in supercells of 120 to 224 sites, with the screened hybrid HSE06, r²SCAN with 1/ε∞ of exact exchange (DD-r²SCAN), the middle-range hybrid HISS and plain r²SCAN. Each has its own band edges and its own curves, along the line between the two charges' minima. A small v is a vacancy. HSE06's levels passed their lab check, missing 55 measured ones, mostly in Si, Ge and GaN, by 0.13 eV on average (10% of the gap), while HISS's and r²SCAN's failed it. HSE06's differences within a host missed by 0.14 eV, nearly their own mean size, its only three in oxides were about 0.4 eV too shallow, and no gate oxide or silicon nitride was checked."], "members": [{"member": "(+1/0)", "note": "Its own record has further notes. It's outside the gap in r²SCAN. The search for starts, in HSE06 or r²SCAN, met a state well under its own lowest Cu_Hf(+1), at this charge or another, in which the host had rearranged further or another defect had formed. That state wasn't taken as a start.", "HSE06": 0.51, "DD-r²SCAN": 1.32, "HISS": 1.14, "r²SCAN": -0.09}, {"member": "(0/-1)", "note": "Its own record has further notes.", "HSE06": 0.92, "DD-r²SCAN": 1.67, "HISS": 1.46, "r²SCAN": 0.36}, {"member": "(-1/-2)", "note": "Its own record has further notes.", "HSE06": 1.55, "DD-r²SCAN": 2.14, "HISS": 1.77, "r²SCAN": 1.39}, {"member": "(-2/-3)", "HSE06": 5.28, "DD-r²SCAN": 6.32, "HISS": 5.93, "r²SCAN": 4.43}], "agreement": {"margin": 0.03, "all methods": {"on_each_member's_sign": {"agree": 3}, "on_each_pair's_order": {"agree": 6, "disagree": 0}}, "DD-r²SCAN against HSE06": {"on_each_member's_sign": {"agree": 4, "disagree": 0}, "on_each_pair's_order": {"agree": 6, "disagree": 0}, "mean_difference": 0.797, "mean_absolute_difference_as_percent_of_the_mean_size": 38.6, "mean_absolute_difference_in_changes_between_members_as_percent_of_their_mean_size": 9.4}, "HISS against HSE06": {"on_each_member's_sign": {"agree": 4, "disagree": 0}, "on_each_pair's_order": {"agree": 6, "disagree": 0}, "mean_difference": 0.51, "mean_absolute_difference_as_percent_of_the_mean_size": 24.7, "mean_absolute_difference_in_changes_between_members_as_percent_of_their_mean_size": 9.2}, "r²SCAN against HSE06": {"on_each_member's_sign": {"agree": 3}, "on_each_pair's_order": {"agree": 6, "disagree": 0}, "mean_difference": -0.543, "mean_absolute_difference_as_percent_of_the_mean_size": 26.3, "mean_absolute_difference_in_changes_between_members_as_percent_of_their_mean_size": 14.1}}}, {"quantity": "the mean of the two charges' relaxation energies, in eV", "methods_and_checks": ["DFT, in supercells of 120 to 224 sites, with the screened hybrid HSE06, r²SCAN with 1/ε∞ of exact exchange (DD-r²SCAN), the middle-range hybrid HISS and plain r²SCAN. Each has its own band edges and its own curves, along the line between the two charges' minima. A small v is a vacancy. These missed their lab check: 20 in HSE06, mostly in GaN, were too large by 0.17 eV on average (53% of their mean), as an offset and not a factor, though changes within a host were good to 28%."], "members": [{"member": "(+1/0)", "note": "Its own record has further notes. HSE06's and r²SCAN's rest on an extended curve.", "HSE06": 1.17, "DD-r²SCAN": 1.37, "HISS": 1.47, "r²SCAN": 0.35}, {"member": "(0/-1)", "note": "Its own record has further notes. r²SCAN's rests on an extended curve.", "HSE06": 1.04, "DD-r²SCAN": 1.27, "HISS": 1.35, "r²SCAN": 0.62}, {"member": "(-1/-2)", "note": "Its own record has further notes.", "HSE06": 1.15, "DD-r²SCAN": 1.24, "HISS": 1.27, "r²SCAN": 0.97}, {"member": "(-2/-3)", "HSE06": 1.01, "DD-r²SCAN": 1.07, "HISS": 1.09, "r²SCAN": 0.89}], "agreement": {"margin": 0.03, "all methods": {"on_each_member's_sign": {"agree": 4, "disagree": 0}, "on_each_pair's_order": {"disagree": 5}}, "DD-r²SCAN against HSE06": {"on_each_member's_sign": {"agree": 4, "disagree": 0}, "on_each_pair's_order": {"agree": 3, "disagree": 0, "too_close_to_tell": 3}, "mean_difference": 0.145, "mean_absolute_difference_as_percent_of_the_mean_size": 13.3, "mean_absolute_difference_in_changes_between_members_as_percent_of_their_mean_size": 105.1}, "HISS against HSE06": {"on_each_member's_sign": {"agree": 4, "disagree": 0}, "on_each_pair's_order": {"agree": 3}, "mean_difference": 0.203, "mean_absolute_difference_as_percent_of_the_mean_size": 18.5, "mean_absolute_difference_in_changes_between_members_as_percent_of_their_mean_size": 147.5}, "r²SCAN against HSE06": {"on_each_member's_sign": {"agree": 4, "disagree": 0}, "mean_difference": -0.385, "mean_absolute_difference_as_percent_of_the_mean_size": 35.2, "mean_absolute_difference_in_changes_between_members_as_percent_of_their_mean_size": 396.6}}}, {"quantity": "the classical barrier to capturing a hole, in eV, where the level is in the gap and the curves give one under 2.5", "methods_and_checks": ["DFT, in supercells of 120 to 224 sites, with the screened hybrid HSE06, r²SCAN with 1/ε∞ of exact exchange (DD-r²SCAN), the middle-range hybrid HISS and plain r²SCAN. Each has its own band edges and its own curves, along the line between the two charges' minima. A small v is a vacancy. These missed their lab check: half of 16 in HSE06 were 0.12 to 2.3 eV where the measured activation energy is under 0.09, so a high one doesn't show that the real capture is slow."], "members": [{"member": "(+1/0)", "note": "Its own record has further notes. HSE06's and DD-r²SCAN's rest on an extended curve.", "DD-r²SCAN": 0.0, "HISS": 0.02}, {"member": "(0/-1)", "note": "Its own record has further notes. HSE06's and r²SCAN's rest on an extended curve. In DD-r²SCAN and HISS the carrier moves to other atoms on the way to the valence band, and the curves follow it.", "HSE06": 0.0, "HISS": 0.04, "r²SCAN": 0.02}, {"member": "(-1/-2)", "note": "Its own record has further notes. HSE06's, DD-r²SCAN's, HISS's and r²SCAN's rest on an extended curve.", "HSE06": 0.02, "HISS": 0.08, "r²SCAN": 0.07}, {"member": "(-2/-3)", "note": "HSE06's is over 2.5."}]}]}